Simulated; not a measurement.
{"formula": "AgAu9In2", "space_group": "P4/mmm", "property": "vacancy", "of": {"defect": "In vacancy", "charge": 0}, "method": {"name": "r²SCAN supercell, relaxed in a fixed cell", "program": "dft", "known_error": "In 25 pure metals the vacancy's energy was 0.3 eV from the measured one on average and up to 1.1 eV off; no alloy or metallic compound was checked, and of magnetic compounds only two oxides, whose O vacancies were 0.3 and 0.9 eV too high."}, "notes": ["It is in a supercell of 60 atoms that repeats every 9.3 Å.", "In the compound the chemical potential of In is at most its element's, and wherever it is lower, the vacancy costs less by as much.", "The values leave out spin–orbit coupling."], "values": {"formation_energy_with_its_atom_put_in_its_element_eV": 0.73, "the_same_with_no_atom_moved_eV": 0.93, "element_as": "tetragonal In (space group I4/mmm)", "change_of_net_moment_muB": 0.0}, "structure": {"cell": {"a": 4.171, "c": 12.465}, "sites": [["Ag", "1a", 0, 0, 0], ["Au", "1c", 0.5, 0.5, 0], ["Au", "2e", 0, 0.5, 0.5], ["Au", "2h", 0.5, 0.5, 0.3324], ["Au", "4i", 0, 0.5, 0.1635], ["In", "2g", 0, 0, 0.3292]], "relaxed_in": "r²SCAN", "starting_structure": "a calculated one from the Alexandria database"}, "ground_state": {"method": "r²SCAN", "program": "dft", "energy_above_hull_meV_per_atom": 16, "magnetic_order": "none"}, "notes_on_the_results": {"notes": ["Relaxing moves the nearest atoms: 12 Au by 0.08 Å inwards on average.", "A learned potential (PET-OMat) gave DFT its first guess, and found no other low minimum by pushing the atoms around this vacancy."]}, "run_times": {"this_property": ["The learned potential PET-OMat, relaxations of a supercell with a vacancy (59 atoms, 1 defect position): 36 s on 16 vCPUs (AMD EPYC).", "r²SCAN relaxation in a fixed cell, 2 runs (18 k-points, 3 steps): 51 s (60 atoms) and 58 s (59 atoms) on 16 vCPUs (AMD EPYC).", "r²SCAN single point, 5 runs: from 48 s (12 atoms, 800 k-points) to 6.5 min (59 atoms, 160 k-points) on 16 vCPUs, summing to 16 min.", "r²SCAN single point (12 atoms, 90 k-points): 52 s on 4 vCPUs (Intel Xeon).", "Together these used 5.0 vCPU-hours.", "Its runs, timed or not, include those on the perfect crystal, but not any shared ones behind its element's energy."]}}